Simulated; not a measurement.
{"material": "amorphous SiO₂/largely crystalline HfO₂ with an oxide layer of 50% Al and 50% Be, at 3.6×10¹⁴ cations/cm²", "family": "thinner and thicker dipole layers between amorphous silica and largely crystalline hafnia", "design": {"dopant": "Be", "codopant": "Al", "share": 50, "cations": 4}, "added_cations_1e14_per_cm2": {"Al": 1.81, "Be": 1.81}, "method": "Learned potentials made this structure. NEP89 quenched the two films, and PET-MAD relaxed them, and then, with every mass set to 25 u, melted the middle of the stack at 5000 K, held it at 3200 K for 4.5 ps, cooled it to 1400 K in 9 ps and then to 100 K, and relaxed it. r²SCAN at 500 eV (PAW, Γ point, dipole correction) then relaxed it for up to 12 steps, towards 0.12 eV/Å. Atoms tagged 0 stayed where the potentials put them, and those tagged 2 moved as one body. The undoped stacks' and crystalline oxides' values were calculated beforehand in the DFT code, with the same PAW files. A threshold shift is the vacuum step of a blank, which is the same stack with a layer of HfO₂, less this stack's. The blank's layer has as many cations as this one. What HSE06 adds to the blank is taken from a blank with eight. No cell was tested for whether bonds still join the silica to the hafnia.", "check_against_measurements": "At this dose the method failed its check. With La, Al and Y, mean shifts from the blank were 0.165 V off, where predicting no shift gives 0.166, though the three came out in the measured order. From the stack with no layer, which wasn't the check's zero, they were 0.05 V off. The measured values were interpolated or scaled from other doses, and the other elements and quantities are unchecked at this one. Measured with Al alone, in other stacks: +40 mV for each 10¹⁴/cm² (Suarez-Segovia et al., IEEE Electron Device Letters), and +0.12 V for 0.56 nm of its oxide (Zheng et al., IEEE Transactions on Electron Devices, 2022). No measured shift was compared for Be.", "limits": "There is no silicon channel, gate metal or fixed charge, and the layer was put at the interface by hand. The potentials have no explicit long-range electrostatics. PET-MAD's energies favour large dipoles more than r²SCAN's do, so it probably exaggerates differences between layers. The slab's free faces can set its gap. The melt's height is fixed by an assumed volume for each oxide, which the added thickness mostly repeats.", "note": "This is one small glass. Its step scatters from glass to glass by 0.6 to 1.2 V, depending on the layer, so only the mean of many is a prediction. A state's shares are as the DFT code divides it among the atoms, and another division would give other shares.", "zero_of_the_shifts": "The blank only adds HfO₂ to HfO₂, which should shift nothing, yet its vacuum step lies 0.21 ± 0.05 V from that of the stack with no layer, for an unknown cause. So the zero of these shifts is unsure by about that much, and those from the blank were mostly more negative than the measured ones.", "threshold_shift_of_all_cells_V": {"mean": 0.135, "standard_error": 0.071, "cells": 126, "mean_from_the_stack_with_no_layer": 0.341}, "r2SCAN": {"vacuum_step_hafnia_less_silica_eV": -1.476, "slab_gap_eV": 4.433, "highest_filled_state_shares": {"O": 0.95, "Si": 0.01, "Hf": 0.03, "Al": 0.01, "Be": 0.01}, "lowest_empty_state_shares": {"O": 0.39, "Si": 0.0, "Hf": 0.61, "Al": 0.0, "Be": 0.0}, "threshold_shift_V": 0.799, "largest_force_left_eV_per_angstrom": 0.075, "dopants": {"Al": {"effective_coordination_number": 4.29, "oxygen_bond_angstrom": 1.784, "share_of_its_oxygens_on_Si": 0.22, "share_of_its_oxygens_on_Hf": 0.89}, "Be": {"effective_coordination_number": 2.86, "oxygen_bond_angstrom": 1.56, "share_of_its_oxygens_on_Si": 0.33, "share_of_its_oxygens_on_Hf": 0.83}}, "Si_O_Si_bridges": 45, "oxygens_on_one_Si": 6, "O_O_bonds": 0}, "structure_from_the_learned_potentials": {"cell_angstrom": [10.5, 10.5, 27.0], "elements": "O Si O Si O O O O O O Si O Si O O O O Si O Si O O O Si O O Si O O O O Si Si Si O O Si O Si O O O O O O O Si Si Si O Si O Si Si O Si O O O O Si O Si Si O O O O O O Si O O Hf O O O O O O O Hf O O Hf O O Hf Hf Hf Hf O O O O O Hf O O O O O Hf O Hf Hf Hf O Hf O Hf Hf O O O Hf O Hf Hf O O O O Hf O O O O O O Hf O O Hf O O Hf O O Hf Hf O O O O Al O Be O Be O O Al", "tags": "100011000101101101011011100110011111000111001110001001111000010000000100112112122211122211122211212112212121122112112112212212222112221121122211111111111", "positions_angstrom": [[1.108, 3.2, 9.999], [8.499, 0.38, 6.304], [6.005, 5.307, 7.896], [9.253, 5.872, 6.839], [5.347, 0.291, 12.53], [6.96, 3.344, 9.667], [2.183, 1.842, 8.085], [8.112, 10.235, 7.747], [0.698, 2.908, 6.165], [6.888, 8.682, 8.846], [9.8, 2.844, 7.012], [7.734, 4.217, 11.908], [0.973, 1.83, 9.181], [5.594, 0.103, 7.278], [4.793, 5.385, 12.234], [7.584, 1.537, 11.713], [1.512, 9.627, 7.754], [7.229, 7.706, 11.831], [10.091, 1.973, 8.348], [8.34, 7.981, 9.179], [1.794, 5.828, 10.468], [7.318, 10.379, 5.292], [6.268, 0.403, 9.934], [4.349, 4.1, 11.383], [7.914, 0.65, 15.003], [7.854, 5.862, 6.007], [1.434, 7.113, 5.99], [9.406, 9.153, 9.707], [2.937, 8.149, 9.663], [1.994, 0.681, 5.724], [9.397, 4.352, 7.378], [2.155, 7.365, 10.865], [0.066, 9.656, 10.725], [1.464, 4.347, 11.083], [10.308, 10.265, 12.216], [4.754, 7.108, 14.24], [5.011, 2.874, 6.089], [5.503, 6.865, 5.789], [4.252, 7.87, 5.797], [8.001, 7.125, 10.535], [3.058, 7.387, 12.202], [0.889, 0.481, 10.109], [9.069, 6.907, 8.103], [4.816, 9.271, 5.081], [0.864, 8.29, 11.051], [5.618, 7.742, 11.784], [6.963, 2.972, 11.252], [2.5, 8.381, 8.145], [2.096, 2.129, 6.48], [8.59, 2.023, 6.282], [4.534, 6.926, 12.674], [5.71, 4.23, 5.508], [5.738, 3.947, 8.773], [7.675, 5.018, 13.297], [4.5, 4.288, 9.759], [6.626, 0.189, 11.565], [5.406, 2.93, 11.748], [1.685, 7.072, 7.609], [0.053, 6.23, 5.871], [9.991, 10.393, 5.998], [1.025, 9.971, 6.224], [6.269, 5.897, 16.217], [6.66, 10.376, 8.46], [6.28, 5.552, 6.295], [3.852, 8.416, 7.264], [5.303, 1.534, 5.207], [3.381, 3.003, 6.055], [5.571, 2.79, 7.634], [1.128, 8.597, 5.395], [0.281, 4.441, 12.12], [5.718, 0.02, 5.655], [2.946, 6.941, 5.304], [2.87, 0.318, 16.049], [9.733, 6.901, 17.869], [6.364, 9.361, 20.099], [6.648, 3.04, 16.482], [8.982, 4.462, 14.165], [6.361, 4.114, 20.1], [1.148, 0.165, 18.233], [8.114, 3.788, 21.911], [8.114, 9.04, 21.912], [4.612, 5.229, 20.394], [5.61, 8.26, 16.602], [9.821, 5.718, 16.271], [10.026, 1.523, 17.758], [9.862, 9.362, 20.096], [1.12, 1.346, 21.859], [8.112, 10.477, 20.386], [0.881, 4.301, 16.553], [2.969, 1.484, 17.788], [8.027, 4.536, 16.121], [9.866, 1.388, 19.905], [4.614, 1.346, 21.858], [2.86, 4.115, 20.101], [4.271, 2.829, 14.469], [1.312, 2.701, 17.713], [4.614, 10.476, 20.387], [4.173, 2.902, 17.274], [1.111, 3.786, 21.919], [2.836, 3.752, 11.758], [7.535, 9.348, 11.961], [6.363, 6.638, 19.909], [2.862, 7.892, 21.491], [0.153, 9.021, 14.818], [2.862, 2.639, 21.486], [4.754, 4.101, 15.841], [9.863, 2.642, 21.487], [4.617, 5.971, 18.294], [9.637, 0.137, 14.232], [1.108, 9.039, 21.913], [1.113, 5.227, 20.393], [1.254, 9.498, 16.38], [1.182, 3.813, 14.762], [2.865, 1.392, 19.899], [8.179, 0.627, 17.972], [2.796, 6.649, 17.738], [4.608, 3.786, 21.914], [6.507, 6.986, 17.916], [4.077, 0.961, 13.934], [9.866, 4.111, 20.1], [8.106, 1.349, 21.856], [1.106, 5.526, 18.288], [1.119, 6.599, 21.863], [1.112, 10.478, 20.386], [10.473, 0.672, 16.019], [2.867, 6.642, 19.906], [2.861, 9.367, 20.104], [9.862, 6.638, 19.909], [8.115, 6.598, 21.864], [10.426, 1.837, 13.395], [6.824, 1.06, 16.536], [6.361, 1.389, 19.9], [4.614, 9.036, 21.912], [6.364, 7.89, 21.491], [6.593, 4.507, 14.373], [9.436, 3.21, 16.807], [9.863, 7.894, 21.488], [0.848, 7.992, 17.636], [8.182, 8.074, 17.81], [6.361, 2.641, 21.484], [8.115, 5.228, 20.391], [4.613, 6.596, 21.868], [2.924, 5.2, 16.333], [2.375, 0.705, 13.068], [5.281, 0.175, 15.533], [10.471, 3.599, 13.577], [7.672, 6.656, 13.04], [0.962, 0.919, 12.604], [4.497, 0.029, 18.17], [5.563, 7.165, 15.477], [8.004, 5.439, 18.16], [3.057, 8.352, 16.633], [4.36, 9.58, 16.636]]}, "structure_after_r2SCAN": {"cell_angstrom": [10.5, 10.5, 27.0], "elements": "O Si O Si O O O O O O Si O Si O O O O Si O Si O O O Si O O Si O O O O Si Si Si O O Si O Si O O O O O O O Si Si Si O Si O Si Si O Si O O O O Si O Si Si O O O O O O Si O O Hf O O O O O O O Hf O O Hf O O Hf Hf Hf Hf O O O O O Hf O O O O O Hf O Hf Hf Hf O Hf O Hf Hf O O O Hf O Hf Hf O O O O Hf O O O O O O Hf O O Hf O O Hf O O Hf Hf O O O O Al O Be O Be O O Al", "tags": "100011000101101101011011100110011111000111001110001001111000010000000100112112122211122211122211212112212121122112112112212212222112221121122211111111111", "positions_angstrom": [[1.118, 3.26, 9.948], [8.499, 0.38, 6.304], [6.005, 5.307, 7.896], [9.253, 5.872, 6.839], [5.257, 0.379, 12.458], [6.929, 3.362, 9.703], [2.183, 1.842, 8.085], [8.112, 10.235, 7.747], [0.698, 2.908, 6.165], [6.885, 8.697, 8.853], [9.8, 2.844, 7.012], [7.67, 4.31, 11.912], [0.976, 1.857, 9.179], [5.594, 0.103, 7.278], [4.801, 5.486, 12.14], [7.517, 1.611, 11.767], [1.512, 9.627, 7.754], [7.19, 7.816, 11.774], [10.091, 1.973, 8.348], [8.355, 8.009, 9.171], [1.774, 5.918, 10.4], [7.318, 10.379, 5.292], [6.279, 0.458, 9.91], [4.306, 4.187, 11.351], [7.905, 1.03, 15.177], [7.854, 5.862, 6.007], [1.434, 7.113, 5.99], [9.407, 9.184, 9.726], [2.91, 8.21, 9.674], [1.994, 0.681, 5.724], [9.397, 4.352, 7.378], [2.111, 7.439, 10.866], [0.041, 9.738, 10.765], [1.429, 4.44, 11.008], [10.267, 10.412, 12.226], [4.778, 7.173, 14.173], [5.011, 2.874, 6.089], [5.503, 6.865, 5.789], [4.252, 7.87, 5.797], [7.99, 7.173, 10.528], [3.016, 7.427, 12.201], [0.889, 0.52, 10.105], [9.069, 6.907, 8.103], [4.816, 9.271, 5.081], [0.84, 8.374, 11.118], [5.577, 7.84, 11.697], [6.911, 3.04, 11.295], [2.5, 8.381, 8.145], [2.096, 2.129, 6.48], [8.59, 2.023, 6.282], [4.519, 7.013, 12.605], [5.71, 4.23, 5.508], [5.738, 3.947, 8.773], [7.658, 5.182, 13.252], [4.474, 4.286, 9.728], [6.563, 0.267, 11.547], [5.339, 3.004, 11.792], [1.685, 7.072, 7.609], [0.053, 6.23, 5.871], [9.991, 10.393, 5.998], [1.025, 9.971, 6.224], [6.475, 6.374, 16.058], [6.66, 10.376, 8.46], [6.28, 5.552, 6.295], [3.852, 8.416, 7.264], [5.303, 1.534, 5.207], [3.381, 3.003, 6.055], [5.571, 2.79, 7.634], [1.128, 8.597, 5.395], [0.212, 4.574, 11.998], [5.718, 0.02, 5.655], [2.946, 6.941, 5.304], [2.938, 0.783, 15.897], [9.864, 7.379, 17.663], [6.488, 9.906, 19.92], [6.734, 3.478, 16.514], [8.984, 4.689, 14.108], [6.485, 4.66, 19.921], [1.26, 0.643, 18.073], [8.238, 4.334, 21.732], [8.237, 9.585, 21.733], [4.735, 5.774, 20.214], [5.703, 8.717, 16.345], [9.928, 6.154, 16.092], [10.098, 1.978, 17.601], [9.986, 9.908, 19.916], [1.244, 1.891, 21.679], [8.236, 11.022, 20.206], [0.994, 4.763, 16.374], [3.046, 1.974, 17.603], [8.109, 4.934, 16.077], [9.989, 1.933, 19.725], [4.738, 1.891, 21.679], [2.984, 4.661, 19.922], [4.222, 3.266, 14.368], [1.42, 3.164, 17.541], [4.738, 11.021, 20.207], [4.274, 3.367, 17.14], [1.234, 4.331, 21.74], [2.79, 3.876, 11.734], [7.484, 9.443, 11.944], [6.487, 7.184, 19.73], [2.986, 8.437, 21.311], [0.053, 9.346, 14.882], [2.986, 3.184, 21.306], [4.829, 4.546, 15.656], [9.987, 3.187, 21.307], [4.737, 6.486, 18.094], [9.521, 0.438, 14.266], [1.232, 9.584, 21.734], [1.236, 5.772, 20.214], [1.331, 9.954, 16.258], [1.202, 4.089, 14.631], [2.989, 1.938, 19.719], [8.271, 1.083, 17.943], [2.898, 7.124, 17.556], [4.732, 4.332, 21.735], [6.64, 7.51, 17.722], [4.073, 1.38, 13.794], [9.99, 4.656, 19.92], [8.229, 1.894, 21.677], [1.214, 6.01, 18.116], [1.243, 7.144, 21.683], [1.235, 11.024, 20.206], [10.547, 1.108, 15.882], [2.991, 7.187, 19.727], [2.985, 9.912, 19.924], [9.986, 7.183, 19.73], [8.238, 7.143, 21.685], [10.346, 2.057, 13.319], [6.722, 1.503, 16.67], [6.485, 1.934, 19.721], [4.738, 9.581, 21.733], [6.487, 8.435, 21.311], [6.575, 4.734, 14.342], [9.543, 3.687, 16.76], [9.987, 8.44, 21.309], [1.0, 8.469, 17.552], [8.318, 8.562, 17.573], [6.484, 3.186, 21.304], [8.238, 5.773, 20.212], [4.737, 7.141, 21.689], [2.984, 5.653, 16.165], [2.338, 0.996, 13.031], [5.323, 0.681, 15.331], [10.456, 3.807, 13.504], [7.63, 6.806, 13.004], [0.897, 1.086, 12.602], [4.764, 0.557, 17.913], [5.674, 7.536, 15.309], [8.135, 5.956, 18.024], [3.16, 8.822, 16.446], [4.456, 10.047, 16.405]]}, "run_times": ["melt and quench of 2 cells with the learned potential PET-MAD, 64 runs (153 atoms): 2,022 to 5,559 s each on 4 vCPUs (AMD EPYC, Intel Xeon).", "r²SCAN relaxation, 128 runs (153 atoms): 87 to 717 s each on 16 vCPUs (AMD EPYC, Intel Xeon).", "HSE06 single point, 4 runs (153 atoms): 352 to 826 s each on 16 vCPUs (AMD EPYC, Intel Xeon)."]}